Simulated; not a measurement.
{"formula": "MnSb4O12", "space_group": "P1", "property": "altermagnetism and spin splitting", "method": {"name": "r²SCAN+U (U = 1.7 eV on Mn)", "program": "dft", "known_error": "Its classing of a given order agreed with a second analysis for all 137 antiferromagnets in our tests, so it is as sure as the calculated order and structure."}, "notes": ["The values leave out spin–orbit coupling.", "The remaining notes are on the crystal's structure and ground state.", "In our tests on oxides, the gap in r²SCAN with a U missed measured ones by 0.5 eV on average, and was about as often too wide as too narrow.", "r²SCAN+U can choose the wrong magnetic order, or give one to a crystal that really has none."], "values": {"is_altermagnet": false, "largest_spin_moment_within_a_sphere_μB": 2.56}, "structure": {"cell": {"a": 4.995, "b": 5.426, "c": 7.442, "alpha": 95.66, "beta": 90.75, "gamma": 90.9}, "sites": [["Mn", "1a", -0.0003, 0.0006, 0.0001], ["Sb", "1a", 0.0006, 0.3882, 0.3203], ["Sb", "1a", 0.4939, 0.8562, 0.7846], ["Sb", "1a", 0.5072, 0.8647, 0.3096], ["Sb", "1a", 0.9879, 0.3901, 0.789], ["O", "1a", 0.1522, 0.379, 0.562], ["O", "1a", 0.1692, 0.7032, 0.8907], ["O", "1a", 0.1744, 0.05, 0.2238], ["O", "1a", 0.285, 0.1589, 0.8849], ["O", "1a", 0.3128, 0.5575, 0.2323], ["O", "1a", 0.3544, 0.8856, 0.5512], ["O", "1a", 0.6519, 0.5333, 0.7379], ["O", "1a", 0.661, 0.8595, 0.0447], ["O", "1a", 0.6871, 0.185, 0.3682], ["O", "1a", 0.8226, 0.6941, 0.3755], ["O", "1a", 0.8353, 0.0385, 0.7666], ["O", "1a", 0.8841, 0.3243, 0.047]], "relaxed_in": "r²SCAN+U (U = 1.7 eV on Mn)", "starting_structure": "a calculated one from the Materials Project"}, "ground_state": {"method": "r²SCAN+U", "program": "dft", "energy_above_hull_meV_per_atom": 50, "magnetic_order": "antiferromagnetic"}, "notes_on_the_results": {"notes": ["In the calculated order, spins are opposed in all of the Mn–Mn pairs at 4.99 Å and in all at 5.43 Å. The real crystal's pattern can be another.", "It isn't an altermagnet, since a translation takes one spin's atoms to the other's, which makes the two spins' bands the same at every k-point. None of the orders that were searched is one."]}}